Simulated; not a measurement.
{"property": "how strain changes a hop's barrier", "host": "bixbyite Sc2O3", "formula": "Sc2O3", "defect": "F on a site of O paired with a vacancy of O", "symbol": "F_O–v_O", "method": "Plane-wave PAW DFT, in a supercell of 160 sites with one k-point away from Γ, Gaussian smearing of 0.01 eV and no symmetry, at 0 K and without vibrations, dispersion or spin–orbit coupling. The starts are the lowest form and the highest saddle of the lowest path for long-range travel that a search with elastic bands had found in r²SCAN, without strain and with an older build. That path keeps the vacancy within 4.4 Å of the guest. r²SCAN relaxed the atoms to 0.005 eV/Å without strain, and to 0.01 at each strain of the series. The saddle, to twice those forces, came from a minimum-mode search that tested its curvature and order once but not its ends, and was mostly followed by relaxations across that mode and our own Newton steps along it. HSE06 and PBEsol each moved the atoms again, without strain. Each method has its own lattice and elastic constants, and its cutoff's middle is 570 eV in r²SCAN, 510 eV in HSE06 and 510 eV in PBEsol. Each relaxed cell was searched for lower electronic states. A strained one starts from the unstrained structure and magnetic order, so another form may come lower under strain. Dipoles come from the stress less the perfect supercell's, averaged over the defect's own symmetry. Charged formation energies have Kumagai and Oba's correction, with r²SCAN's static permittivity and its slope in the strain. Their dipoles take the band edge's own slope, in place of the program's estimated offset. A barrier is a plain difference of energies.", "known_error": "This kind missed its check against measurements. The main methods missed five measured migration volumes, all small, by 93% of their mean size on average. Only one was in a host with a gap, germanium, where r²SCAN has the right sign but over twice the size. No saddle's anisotropy was checked. A migration volume can depend on the supercell's size, mostly in oxides and Ge. In r²SCAN a larger supercell changed 13 of 77 migration volumes by over 10% and 0.5 Å³, with a median of 19% among those. Ten of them were among the 32 in oxides, and two among the five in Ge.", "definitions": "Strain and stress are positive in tension. The conventional cell's a lies along x and its b in the plane of x and y, and tensors are listed as xx, yy, zz, yz, xz and xy. The elastic dipole is minus the formation energy's slope in the strain, with the atoms' chemical potentials fixed. The relaxation volume is that energy's slope in the pressure, where 1 Å³ is 6.24 meV/GPa. It's the crystal's change of volume at a fixed number of sites. An atom's listed neighbours are only its nearest, and may leave out bonds that are over about a tenth longer. So these volumes and the series leave out the new site that a vacancy's atom may take elsewhere, which its formation volume and enthalpy would include. A charged defect's values depend on where its electrons go, and have the Fermi level tied to the valence band's top unless they name the conduction band. Where a strain splits either edge, dipoles and slopes take its mean. The barrier is the saddle's energy over the lowest form's, which needn't lie beside it, and leaves out the defect's formation. The migration dipole is the saddle's less the mean over the lowest form's orientations, and a positive migration volume means that pressure raises the barrier. Under biaxial strain the crystal is a film on the named plane with a free face, and under uniaxial stress a bar along the named direction with free sides, both by linear elasticity. Slopes are for the printed orientation under each equivalent plane or direction. The series takes at each sign the one that lowers the energy most, as if the defect could turn, and does so for the form and the saddle separately, so it gives the easiest copy of this hop, which needn't be enough for long-range travel. The barrier's slopes hold only while a strain splits the lowest form's orientations by less than kT.", "notes": ["Another saddle on the path lay within 0.15 eV of this one, and could become the highest under strain.", "Another form lay within 0.15 eV of the lowest, and could fall below it under strain.", "Another path's top lay within 0.15 eV of this saddle, and could come lower under strain.", "This charge needn't be the stable one at a given Fermi level.", "In r²SCAN the search for lower electronic states lowered the saddle by 0.30 eV, and the values are for that lower state."], "host_crystal": {"space_group": "Ia-3", "a_b_c_Å": {"r²SCAN": [9.834, 9.834, 9.834], "HSE06": [9.825, 9.825, 9.825], "PBEsol": [9.788, 9.788, 9.788]}, "volume_per_atom_Å3": {"r²SCAN": 11.89, "HSE06": 11.85, "PBEsol": 11.72}, "bulk_modulus_GPa": {"r²SCAN": 182, "HSE06": 182, "PBEsol": 179}, "elastic_constants_in_r²SCAN_GPa": {"C11": 288, "C12": 129, "C44": 93}, "band_gap_eV": {"r²SCAN": 4.44, "HSE06": 5.71, "PBEsol": 3.86}, "gap_under_pressure_meV_per_GPa": {"r²SCAN": 8.3, "HSE06": 8.1, "PBEsol": 6.1}}, "lowest_form": {"charge": 1, "net_spin_μB": 0, "structure_in_r²SCAN": {"point_group_within_0.1_Å": "1", "in_words": "One F has 4 Sc at 2.17 to 2.37 Å, and lies on a site of O, which in the perfect crystal has 4 neighbours at a mean 2.12 Å. A site of O, which in the perfect crystal has 4 neighbours at a mean 2.12 Å, is empty, with 1 Sc at 1.96 Å and 3 Sc at 2.16 to 2.21 Å from its middle.", "nearest_atoms_Å": ["F 1.14 1.20 -1.37", "Sc -0.13 -0.34 -0.07", "Sc -2.56 -0.24 2.68", "Sc -0.50 2.26 -2.31", "Sc -0.39 -2.76 2.69", "Sc -2.58 -2.41 0.20", "Sc 2.46 -0.35 -2.29", "Sc 2.46 1.87 0.29"]}, "Bader_charges_and_volumes_in_r²SCAN": "F -0.84 e and 12.6 Å³; the perfect host's O -1.40 e and 14.1 Å³; the perfect host's Sc +2.10 e and 8.6 Å³", "elastic_dipole_eV": {"r²SCAN": [1.3, 1.3, 0.3, 1.0, 0.5, -0.8], "HSE06": [1.3, 1.2, 0.2, 0.9, 0.5, -0.9], "PBEsol": [1.3, 1.4, 0.4, 0.8, 0.5, -0.7]}, "relaxation_volume_Å3": {"r²SCAN": 0.8, "HSE06": 0.8, "PBEsol": 0.9}, "relaxation_volume_with_the_Fermi_level_at_the_conduction_band_Å3": {"r²SCAN": 2.2, "HSE06": 2.1, "PBEsol": 1.9}}, "saddle": {"charge": 1, "net_spin_μB": 0, "structure_in_r²SCAN": {"point_group_within_0.1_Å": "1", "in_words": "One F has 3 Sc at 2.10 to 2.15 Å, 2 O at 2.38 to 2.49 Å and 1 Sc at 2.39 Å, and lies 0.35 Å from a site of O, which in the perfect crystal has 4 neighbours at a mean 2.12 Å. One O lies between the sites, with 2 Sc at 1.95 to 2.00 Å. A site of O, which in the perfect crystal has 4 neighbours at a mean 2.12 Å, is empty, with 4 Sc at 2.05 to 2.26 Å from its middle. A site of O, which in the perfect crystal has 4 neighbours at a mean 2.12 Å, is empty, with 1 Sc at 2.02 Å and 3 Sc at 2.21 to 2.24 Å from its middle. The largest moments, in μB, are -0.27 on Sc, 0.20 on Sc, 0.19 on Sc and 0.19 on Sc.", "nearest_atoms_Å": ["F -0.86 -0.52 1.75", "O 0.16 -0.24 -0.39", "Sc 0.55 0.71 -2.04", "Sc 0.48 -2.02 0.46", "Sc -2.24 0.41 0.41", "Sc 0.61 0.12 3.09", "Sc 2.56 0.46 0.51", "Sc -2.00 -2.08 2.69", "Sc 0.58 2.96 0.53", "Sc -1.94 2.97 -1.67", "Sc 3.08 -2.09 -1.72", "O -0.85 -1.09 4.17"]}, "Bader_charges_and_volumes_in_r²SCAN": "F -0.82 e and 11.2 Å³; O -1.45 e and 15.3 Å³", "elastic_dipole_eV": {"r²SCAN": [-0.7, 2.4, 9.0, 0.7, -1.3, 1.4], "HSE06": [-0.3, 2.5, 9.0, 1.1, -1.3, 1.2], "PBEsol": [-1.0, 2.2, 9.1, 0.3, -0.5, 1.5]}, "relaxation_volume_Å3": {"r²SCAN": 3.1, "HSE06": 3.3, "PBEsol": 3.1}, "relaxation_volume_with_the_Fermi_level_at_the_conduction_band_Å3": {"r²SCAN": 4.5, "HSE06": 4.6, "PBEsol": 4.1}}, "hop": {"largest_moves_between_its_ends": "O by (-2.3, 2.2, 0.5) Å", "barrier_eV": {"r²SCAN": 2.11, "HSE06": 2.27, "PBEsol": 2.02}, "migration_dipole_eV": {"r²SCAN": [-1.7, 1.4, 8.1, 0.7, -1.3, 1.4], "HSE06": [-1.3, 1.6, 8.1, 1.1, -1.3, 1.2], "PBEsol": [-2.0, 1.1, 8.1, 0.3, -0.5, 1.5]}, "migration_volume_Å3": {"r²SCAN": 2.3, "HSE06": 2.5, "PBEsol": 2.2}, "slopes_of_the_barrier": {"meV_per_%_of_biaxial_strain": {"(0 0 1)": {"r²SCAN": 75, "HSE06": 67, "PBEsol": 83}, "(0 1 0)": {"r²SCAN": -51, "HSE06": -54, "PBEsol": -51}, "(1 0 0)": {"r²SCAN": -110, "HSE06": -108, "PBEsol": -111}}, "meV_per_%_of_strain_under_uniaxial_stress": {"[1 1 0]": {"r²SCAN": 12, "HSE06": 10, "PBEsol": 13}, "[1 -1 0]": {"r²SCAN": 46, "HSE06": 41, "PBEsol": 51}, "[1 0 -1]": {"r²SCAN": -35, "HSE06": -37, "PBEsol": -26}, "[1 0 1]": {"r²SCAN": -4, "HSE06": -4, "PBEsol": -13}, "[0 1 -1]": {"r²SCAN": -33, "HSE06": -28, "PBEsol": -38}, "[0 1 1]": {"r²SCAN": -51, "HSE06": -55, "PBEsol": -46}}}, "classical_rates_with_an_assumed_prefactor_of_1e13_per_s": {"at_400_°C": {"log10_of_hops_per_s": {"r²SCAN": -2.8, "HSE06": -4.0, "PBEsol": -2.1}, "factor_at_1_GPa_of_pressure": {"r²SCAN": 0.78, "HSE06": 0.77, "PBEsol": 0.79}, "range_of_the_methods_in_decades": 1.9}}}, "agreement_of_the_methods": "Each of the defect's volumes and slopes has 3 methods. Of the 14 that aren't close to zero, they agree on every sign, and their range is a median 15% of the largest size.", "series_in_r²SCAN": {"hydrostatic_pressure": {"volume_change_%": [-1.5, 0.0, 1.5], "pressure_GPa": [2.83, 0.0, -2.64], "lowest_form": {"mean_distance_from_F_to_its_4_nearest_Sc_Å": [2.24, 2.251, 2.263], "mean_distance_from_an_empty_site_of_O_to_its_neighbours_Å": [2.112, 2.129, 2.146]}, "saddle": {"mean_distance_from_F_to_its_3_nearest_Sc_Å": [2.116, 2.127, 2.139], "mean_distance_from_an_empty_site_of_O_to_its_neighbours_less_any_that_has_left_its_site_Å": [2.141, 2.157, 2.172]}, "barrier_eV": [2.145, 2.107, 2.067]}, "biaxial_strain_on_(0 0 1)_unless_another_is_named": {"strain_%": [-2.0, -1.0, 0.0, 1.0, 2.0], "stress_GPa": [-6.42, -3.11, 0.0, 2.92, 5.64], "volume_change_per_unit_strain": 1.1, "lowest_form": {"plane": ["(0 1 0)", "(0 1 0)", null, "(0 0 1)", "(0 0 1)"], "mean_distance_from_F_to_its_4_nearest_Sc_Å": [2.232, 2.241, 2.251, 2.261, 2.272], "mean_distance_from_an_empty_site_of_O_to_its_neighbours_Å": [2.104, 2.116, 2.129, 2.137, 2.145]}, "saddle": {"plane": ["(0 0 1)", "(0 0 1)", null, "(1 0 0)", "(1 0 0)"], "mean_distance_from_F_to_its_3_nearest_Sc_Å": [2.11, 2.118, 2.127, 2.133, 2.139], "mean_distance_from_an_empty_site_of_O_to_its_neighbours_less_any_that_has_left_its_site_Å": [2.131, 2.143, 2.157, 2.165, 2.174]}, "barrier_eV": [1.957, 2.036, 2.107, 2.007, 1.9]}, "uniaxial_stress_along_[1 1 0]_unless_another_is_named": {"strain_%": [-1.0, 0.0, 1.0], "stress_GPa": [-2.34, 0.0, 2.25], "volume_change_per_unit_strain": 0.42, "lowest_form": {"direction": ["[0 1 -1]", null, "[1 -1 0]"], "mean_distance_from_F_to_its_4_nearest_Sc_Å": [2.248, 2.251, 2.257], "mean_distance_from_an_empty_site_of_O_to_its_neighbours_Å": [2.121, 2.129, 2.132]}, "saddle": {"direction": ["[1 -1 0]", null, "[0 1 1]"], "mean_distance_from_F_to_its_3_nearest_Sc_Å": [2.127, 2.127, 2.125], "mean_distance_from_an_empty_site_of_O_to_its_neighbours_less_any_that_has_left_its_site_Å": [2.152, 2.157, 2.162]}, "barrier_eV": [2.075, 2.107, 2.069]}}, "run_times": ["r²SCAN relaxation and search for lower states of the perfect supercell, in the DFT code (160 atoms): 311 s on 8 vCPUs (AMD EPYC).", "r²SCAN relaxation and search for lower states, in the DFT code (159 atoms): 667 s on 8 vCPUs (AMD EPYC 9755).", "r²SCAN relaxations and searches for lower states under strain of the perfect supercell, in the DFT code, 7 runs (160 atoms): 413 to 1,122 s each on 8 vCPUs (AMD EPYC).", "r²SCAN relaxations and searches for lower states under strain, in the DFT code (159 atoms): 5,744 s on 8 vCPUs (AMD EPYC 9755).", "r²SCAN saddle search and search for lower states, in the DFT code (159 atoms): 4,480 s on 8 vCPUs (AMD EPYC 9755).", "r²SCAN saddle searches and searches for lower states under strain, in the DFT code (159 atoms): 4,513 s on 8 vCPUs (AMD EPYC 9755).", "HSE06 relaxation and search for lower states of the perfect supercell, in the DFT code (160 atoms): 33 s on one H200.", "HSE06 relaxation and search for lower states, in the DFT code (159 atoms): 46 s on one H100.", "HSE06 saddle search and search for lower states, in the DFT code (159 atoms): 49 s on one H100.", "PBEsol relaxation and search for lower states of the perfect supercell, in the DFT code (160 atoms): 114 s on 8 vCPUs (AMD EPYC).", "PBEsol relaxation and search for lower states, in the DFT code (159 atoms): 330 s on 8 vCPUs (AMD EPYC 9755).", "PBEsol saddle search and search for lower states, in the DFT code (159 atoms): 2,151 s on 8 vCPUs (AMD EPYC 9755)."]}